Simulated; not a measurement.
{"formula": "Cu2ScGaO4", "space_group": "P-3m1", "property": "point defect", "of": {"defect": "N on O's site", "site": ["O", "2d", "1/3", "2/3", 0.4154]}, "method": {"name": "HSE06 supercell at one k-point, with the atoms held where r²SCAN left them after a search in PBEsol, and corrected for its size", "program": "VASP 6.6.1, with our DFT code for the band gap and the permittivities, and pydefect 0.10.1 for the correction", "known_error": "Only two deep acceptors' levels were checked, which were 0.06 and 0.13 eV deeper than measured; it binds localised holes less deeply than our study in r²SCAN, by up to 2 eV in the widest gaps."}, "notes": ["Charges from +1 to −1 were calculated, in a supercell of 96 atoms whose images lie 10.7 Å apart. There, at one mean-value k-point, away from Γ, VASP relaxed nine defect structures with PBEsol, and then, with r²SCAN, the best at each charge that the defect held. A relaxation stops, often at its first step in the second functional, once it is predicted to gain under 4 meV more in the first or 8 meV in the second, and that gain is counted. One that runs out of steps may have up to 50 meV left. The size correction (after Kumagai and Oba) uses a static permittivity of 7.4 to 13.1 by axis. Of two sites it is on the one that is lowest at a charge of −1, by 0.87 eV in PBEsol. Its other charges were started only there, and on another site its levels may differ.", "Only the nearest neighbours are listed, so longer bonds may be left out.", "The remaining notes are on the crystal's structure and ground state.", "r²SCAN binds monovalent Cu in oxides too weakly against divalent Cu and the metal, by about 0.1 eV for each Cu atom in our test against measurement. So it makes Cu₂O unstable against CuO and Cu, though the real one is stable.", "r²SCAN puts Cu's and Ag's filled d levels too high, so such a compound's gap is typically 0.8 to 1.5 eV too narrow, and can close."], "caution": "Some of these results are doubtful; see the notes after them.", "values": {"host_band_gap_eV": 2.52, "stable_charges": [0, -1], "further_charges_may_be_stable": true, "transition_levels": [{"charges": "0/-1", "above_valence_band_eV": 0.56, "below_conduction_band_eV": 1.96}]}, "structure": {"cell": {"a": 3.092, "c": 11.411}, "sites": [["Cu", "2d", "1/3", "2/3", 0.2538], ["Sc", "1a", 0, 0, 0], ["Ga", "1b", 0, 0, 0.5], ["O", "2d", "1/3", "2/3", 0.0937], ["O", "2d", "1/3", "2/3", 0.4154]], "relaxed_in": "r²SCAN", "starting_structure": "a calculated one from the Open Quantum Materials Database"}, "ground_state": {"method": "r²SCAN", "program": "our DFT code", "energy_above_hull_meV_per_atom": 38, "magnetic_order": "none"}, "notes_on_the_results": {"notes": ["VASP then ran HSE06 on three of the defect's structures and on the perfect cell, with the atoms held. Those are the states that were stable in r²SCAN or might become so, and the hybrid hasn't tested any other charge. The valence-band top is the perfect cell's highest level, moved by r²SCAN's step from its k-point to the true top, and the gap of 2.5 eV is HSE06's by our DFT code.", "As the Fermi level rises through the gap, the defect's charge goes from 0 to −1. (0/−1) lies 0.56 eV above the valence-band top and 1.96 eV below the conduction-band bottom. No positive state was found to be stable in the gap (but no starting structure put a second hole into the first one's distortion).", "Counting from the valence-band top, the study from r²SCAN's energies, in the same gap, has (0/−1) at 0.59 eV. That study's energy at a charge of 0 isn't plain r²SCAN's, whose self-interaction tends to spread a carrier. The trapped hole's energy is taken from its orbital, as calculated in the same structure without that carrier.", "At a charge of −1, it has 1 Cu at 1.82 Å and 3 Ga at 1.96 Å, where O had 1 Cu at 1.84 Å and 3 Ga at 2.03 Å. At a charge of 0, with one unpaired electron and 39% of the atoms' spin on one Cu, it has 1 Cu at 1.81 Å and 3 Ga at 1.98 Å, where O had 1 Cu at 1.84 Å and 3 Ga at 2.03 Å.", "With self-interaction taken out, the study in r²SCAN traps a hole 0.59 eV from the valence-band top, at a charge of 0. Methods can differ by half an eV or more on such a carrier, even on one structure.", "HSE06 often makes so wide a gap too narrow, by a few tenths of an eV or, in the widest, by over 2 eV, so levels may lie further from one edge or both than is given, and one just inside the true gap may be missed."]}, "run_times": {"this_property": ["Our DFT code, r²SCAN single point (8 atoms, 144 k-points): 5 s on 4 vCPUs (AMD EPYC).", "Our DFT code, HSE06 single point with band energies (8 atoms, 225 k-points, bands at 3 k-points): 69 s on 16 vCPUs (AMD EPYC).", "Our DFT code, r²SCAN single point with band energies (8 atoms, 225 k-points, bands at 4 k-points): 9 s on 4 vCPUs (AMD EPYC).", "Our DFT code, r²SCAN DFPT Γ-point phonons, permittivity and Born charges with their ground state (8 atoms, 225 k-points, further k-points of its own for the field's response): 17 s on 16 vCPUs (AMD EPYC).", "pydefect, finite-size charge corrections, 13 runs: 2 to 3 s each on 4 vCPUs, summing to 30 s.", "Its runs, timed or not, include those on the perfect crystal, and the semilocal search for the defect's structures."]}}